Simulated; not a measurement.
{"formula": "CaTiF6", "space_group": "R-3", "property": "band gap", "method": {"name": "HSE06, without phonons or spin–orbit coupling, but for the values that name the coupling", "program": "dft", "known_error": "We have no test on such crystals, and in our tests on other compounds of early transition metals HSE06 was usually wider than the measured gap, mostly an edge of absorption, by 0.4 to 1.0 eV."}, "notes": ["Coordinates of k are in the reciprocal axes of the conventional cell."], "values": {"band_gap_eV": 7.16, "gap_type": "direct", "valence_top_at": "Γ", "conduction_bottom_at": "Γ", "least_direct_gap_eV": 7.16, "band_gap_with_spin_orbit_eV": 7.14}, "structure": {"cell": {"a": 5.659, "c": 14.306}, "sites": [["Ca", "3a", 0, 0, 0], ["Ti", "3b", 0, 0, 0.5], ["F", "18f", 0.0326, 0.4457, 0.2422]], "relaxed_in": "r²SCAN", "starting_structure": "a calculated one from the Materials Project"}, "ground_state": {"method": "r²SCAN", "program": "dft", "energy_above_hull_meV_per_atom": 0, "band_gap_eV": 5.48, "magnetic_order": "none"}, "notes_on_the_results": {"notes": ["The conduction bands are as low at the zone-boundary point k = (0, 0.5, 1), to within 0.01 eV.", "The gap with spin–orbit coupling is HSE06's, less the 0.02 eV that the coupling takes from the gap in r²SCAN on this structure."]}, "run_times": {"this_property": ["HSE06 single point with band energies (8 atoms, 50 k-points, bands at 2 k-points): 8 s on 16 vCPUs (Intel Xeon).", "r²SCAN+SOC single point with band energies (8 atoms, 4×4×4 k-mesh, with a search for the band edges over many further k-points): 6 s on 16 vCPUs (Intel Xeon).", "Together these used 3.7 vCPU-minutes.", "Of these, the runs added for a study of the band edges with spin–orbit coupling (methods run: r²SCAN+SOC) used 96 vCPU-seconds.", "A calculation may also rest on runs that weren't added for it."]}}